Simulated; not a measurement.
{"property": "migration barrier of a dopant or an impurity", "host": "YF3", "host_structure": "orthorhombic", "guest": "Mg", "defect": "interstitial Mg", "charge": 2, "unpaired_electrons": 0, "choice_of_charge": "Only this charge was tried. It needn't be the stable one at a given Fermi level.", "definition": "The highest point of the lowest path that was found on which the guest can travel without end in at least one direction, counted from the defect's lowest form (a form is a relaxed local minimum), at a fixed charge and spin. As for diffusion in equilibrium, the path needn't pass through that form, though a guest that starts there has to get out of it first. The guest may take a host atom's site while that atom stays beside it (within 3.3 Å for the lowest form, unless the path has a lower one, and about 4.6 Å on the way, or 0.3 Å more in the larger cell). It leaves out the energy to form the defect, and any trapping at others.", "method": "Plane-wave PAW DFT in our DFT code, on the host's r²SCAN lattice, with the supercell fixed and all atoms free. Forms were relaxed from many starts and joined by climbing-image elastic bands, in r²SCAN at 420 eV, in 64 sites with one mean-value k-point. The search then went on from its low forms and hops in 256 sites with the Γ point. In all it took 68 relaxations and 26 bands in r²SCAN. r²SCAN's barrier is from single points on the deciding structures, at 520 eV with one mean-value k-point. HSE06's adds to each of those the change from r²SCAN to HSE06 in the 64-site cell, where both relaxed the forms and the bands. HSE06 had no search of its own. The barrier has no spin polarisation. Single points at 420 eV, with the searches' k-points, then tested the lowest form and the highest saddle against r²SCAN's triplet and, if that lay under 2.5 eV above, against a start with opposite spins. Warnings about magnetism can come from those. A charged cell has a uniform background, and no correction, which would nearly cancel in a barrier. There is no zero-point, thermal, spin–orbit or added dispersion term.", "known_errors": "Against measured barriers of interstitials, r²SCAN missed 13 in covalent semiconductors, mostly silicon, by 0.11 eV on average (at worst 0.75 too low); 5 of H, Li and He in TiO₂, SnO₂ and In₂O₃ by 0.42 eV on average (at worst 1.15 too low); and 10 loosely measured ones, most in nitrides, by 0.43 eV on average (at worst 1.15 too low). HSE06 did about as well. None was of a halogen or in HfO₂, ZrO₂ or Al₂O₃, and a measured barrier can include trapping or be along a harder direction. The search can miss a lower form or path. A second one, with other random starts and twice the effort, moved 3 of 97 barriers by over 0.1 eV. VASP, on the same structures, came within 0.02 eV of 18 r²SCAN barriers of closed-shell defects in hosts with a gap, on average, and 0.11 at worst.", "migration_barrier_eV": {"r2SCAN": 1.81, "HSE06": 1.79}, "r2SCAN_barrier_is_for_travel": "along [0 1 0]", "directions": {"about": "These are r²SCAN's as relaxed, and those by extent count from form A. Directions and planes are in the conventional cell, and stand for their equivalents, which together may span more dimensions than one path does. All but the lowest had a lighter search, and so are upper bounds.", "r2SCAN_barriers_by_extent_of_travel_eV": {"along [0 1 0]": 1.81, "in all three dimensions": 2.5}}, "path": {"about": "Structures and energies here are r²SCAN's as relaxed, before the final single points, and energies count from form A. A letter stands for all of a form's copies by symmetry, and a hop may be taken either way. Up to five of the lowest forms are listed, with those on the path. Other atoms than those named may lie well off their sites.", "forms": {"A": {"r2SCAN_energy_eV": 0.0, "is": "Mg between the sites. Nearest to the guest are 6 F at 1.88 to 1.97 Å."}, "B": {"r2SCAN_energy_eV": 2.0, "is": "Mg between the sites, with a displaced Y atom 3.0 Å from it. Nearest to the guest are 5 F at 1.86 to 2.08 Å."}}, "hops": [{"hop": 1, "between": ["A", "A"], "largest_moves": "Mg by 3.4 Å", "r2SCAN_energies_along_it_eV": [0.0, 0.29, 1.03, 1.27, 1.58, 1.81, 1.61, 1.26, 0.99, 0.42, 0.0], "is_the_highest": true}], "a_sequence_of_hops_that_repeats": [1], "at_the_highest_saddle": "Nearest to the guest are 4 F at 1.82 to 1.90 Å and 2 F at 2.17 to 2.18 Å."}, "r2SCAN_as_relaxed_by_sites_in_the_supercell_eV": {"64": 1.91, "256": 1.8, "64, for the larger cell's form and saddle": 1.91}, "structures": {"about": "The cells are the host's r²SCAN ones. The atoms are those within 4.5 Å of the guest, in Å from it, as r²SCAN relaxed them. The saddle needn't lie beside the lowest form.", "space_group": "Pnma (62)", "conventional_cell_ang": [[6.374, 0.0, 0.0], [0.0, 6.862, 0.0], [0.0, 0.0, 4.377]], "supercell_ang": [[12.748, 0.0, -8.754], [-12.748, 0.0, -8.754], [0.0, 13.723, 8.754]], "lowest_form": ["Mg 0.00 0.00 0.00", "F 0.28 1.76 0.58", "F -0.28 -1.76 -0.58", "F 0.89 0.49 -1.61", "F -0.89 -0.49 1.61", "F -1.84 0.42 -0.55", "F 1.84 -0.43 0.56", "F -1.04 -0.43 -2.82", "F 1.04 0.43 2.82", "Y -2.42 -1.88 0.34", "Y 2.42 1.88 -0.34", "Y -0.99 1.83 -2.30", "Y 0.99 -1.84 2.30", "Y -0.81 1.81 2.64", "Y 0.81 -1.81 -2.64", "F 0.93 2.98 -1.68", "F -0.93 -2.99 1.67", "F -2.08 2.96 -0.61", "F 2.09 -2.97 0.61", "F 2.92 -1.70 -1.77", "F -2.93 1.70 1.77", "F -3.31 -1.70 -1.75", "F 3.31 1.70 1.75", "F -4.13 -0.43 0.52", "F 4.13 0.43 -0.53", "F 1.10 3.03 2.77", "F -1.09 -3.03 -2.77", "F -1.04 3.86 1.67", "F 1.04 -3.86 -1.67", "Y -3.99 1.72 -0.25", "Y 3.99 -1.72 0.25", "F -3.15 1.66 -2.56", "F 3.16 -1.66 2.56", "F -2.13 0.40 3.85", "F 2.13 -0.41 -3.85", "F 0.19 1.72 -4.11", "F -0.19 -1.73 4.11", "F -2.14 -3.90 -0.51", "F 2.14 3.90 0.50"], "highest_saddle": ["Mg 0.00 0.00 0.00", "F 1.78 0.00 -0.36", "F -0.77 -1.23 1.18", "F -0.77 1.23 1.18", "F -1.52 0.00 -1.13", "F 0.27 -1.85 -1.11", "F 0.27 1.85 -1.11", "Y 0.64 0.00 -2.57", "Y -2.87 0.00 0.83", "Y 0.28 0.00 3.02", "F 2.10 -1.21 2.11", "F 2.10 1.22 2.11", "F -2.89 -2.10 -0.03", "F -2.89 2.10 -0.03", "Y -1.07 -3.46 0.21", "Y -1.07 3.46 0.21", "F -1.94 0.00 3.07", "F 1.12 -3.40 0.84", "F 1.12 3.40 0.84", "F 2.42 -1.32 -2.44", "F 2.42 1.33 -2.44", "Y 3.64 0.00 0.83", "F -0.90 -1.27 -3.46", "F -0.90 1.27 -3.46", "F 0.20 -2.22 3.26", "F 0.20 2.22 3.26", "F 3.40 -2.13 -0.03", "F 3.40 2.13 -0.03", "Y 2.14 -3.40 -1.45", "Y 2.14 3.41 -1.45", "F -2.00 -3.39 -2.10", "F -2.00 3.39 -2.10"]}, "warnings_in_any_run_including_those_set_aside": {"cutoff_below_recommended": "The cutoff of 420 eV is below the recommended 500 eV.", "barrier_in_doubt": "The path is highest at an end point, so it has no barrier, to the accuracy of force_tolerance.", "neb_end_point": "The first end point is at least 0.110 eV higher than another geometry on the same side of the energy maximum, so the barrier from this end point is underestimated.", "lost_moment": "An atom or the cell lost its initial magnetic moment."}, "run_times": ["a first look at one charge, with several r²SCAN relaxations side by side, in our DFT code (65 atoms): 105 s on 16 vCPUs (AMD EPYC).", "a stretch of the search, which is many r²SCAN relaxations and elastic bands, in our DFT code, 2 runs (65 to 257 atoms): 1,479 to 1,818 s each on 16 vCPUs (AMD EPYC).", "r²SCAN single point, in our DFT code, 2 runs (65 atoms): 16 to 23 s each on 16 vCPUs (AMD EPYC).", "r²SCAN single point, at the higher cutoff and on the finer mesh, in our DFT code, 2 runs (257 atoms): 85 to 86 s each on 16 vCPUs (AMD EPYC).", "relaxations in r²SCAN and then in HSE06, in our DFT code (65 atoms): 36 s on 16 vCPUs (AMD EPYC).", "elastic bands in r²SCAN and then in HSE06, with their ends' relaxations, in our DFT code (65 atoms): 302 s on 16 vCPUs (AMD EPYC).", "HSE06 single point, in our DFT code (65 atoms): 32 s on 16 vCPUs (AMD EPYC).", "r²SCAN single points that test a closed shell against spin-polarised states, in our DFT code, 3 runs (65 to 257 atoms): 39 to 357 s each on 16 vCPUs (AMD EPYC)."]}